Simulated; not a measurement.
{"formula": "SrPdAgGe2", "space_group": "I-4m2", "property": "orbital make-up of the electronic states", "method": {"name": "r²SCAN, with Löwdin's projections of the states", "program": "our DFT code", "known_error": "In our tests on 61 crystals, our DFT code and VASP agreed within 0.05 eV on a centre and 1 point on a share nine times in ten, but another choice of orbitals often changes a share by 10 to 60% of itself, and typically moves a centre by 0.1 eV, or by 0.3 for an early metal's d and 0.7 for a metal's p."}, "notes": ["Our DFT code projects the states on free atoms' orbitals, made orthogonal by Löwdin's method, and our own script averages over energy, so counts and shares are approximate.", "A shell's centre is the mean energy of the middle 80% of its filled states, over all its element's atoms, and its marks are the means around their 10% and 90% points. Its count includes its share of the bonds, so a formally empty shell has one too.", "Energies are from the Fermi level, and states are counted down to −12 eV, or −17 for Ge 4s and Ge 4p. A shell may have gaps between its marks, so its centre is a mean and needn't be a level. Weight in a distant band can pull a mark far out, and the centre too.", "Densities of states are of both spins, and are converged to about 5%, except beside narrow peaks and in dips. Those at the Fermi level are averaged over about 0.1 eV, so beside a steep edge they take in its tail.", "The rest of the states lies in shells that aren't named, such as most elements' outer s, or in no orbital, as between the atoms. Most metals' empty p shells aren't projected on, so their neighbours' counts and shares take in part of that weight.", "The empty d shell of Sr is projected on for the shares, and not for the counts.", "The d shell of Sr is wide enough to take in part of the neighbours' states, so its weight at the Fermi level can be too high."], "structure": {"cell": {"a": 4.452, "c": 10.378}, "sites": [["Sr", "2a", 0, 0, 0], ["Pd", "2c", 0, 0.5, 0.25], ["Ag", "2d", 0, 0.5, 0.75], ["Ge", "4e", 0, 0, 0.3785]], "relaxed_in": "r²SCAN", "starting_structure": "a calculated one from the Alexandria database"}, "values": {"filled_shells": {"Pd 4d": {"electrons_per_atom": 9.4, "centre_eV": -3.05, "lower_mark_eV": -4.3, "upper_mark_eV": -1.4}, "Ag 4d": {"electrons_per_atom": 9.8, "centre_eV": -5.33, "lower_mark_eV": -5.9, "upper_mark_eV": -3.9}, "Ge 4s": {"electrons_per_atom": 1.5, "centre_eV": -8.68, "lower_mark_eV": -10.3, "upper_mark_eV": -2.7}, "Ge 4p": {"electrons_per_atom": 3.2, "centre_eV": -2.81, "lower_mark_eV": -6.1, "upper_mark_eV": -0.4}}, "states_at_the_fermi_level_per_eV_per_atom": 0.43, "mean_states_per_eV_per_atom_in_ranges_from_the_fermi_level": {"−1.5 to 0 eV": 0.56, "−0.3 to 0 eV": 0.49, "0 to 0.3 eV": 0.38, "0 to 1.5 eV": 0.3}, "shares_at_the_fermi_level_percent": {"Ge 4p": 46, "Sr 4d": 20, "Pd 4d": 17, "Ag 4d": 5, "Ge 4s": 5, "the rest": 8}, "states_at_the_fermi_level_per_eV_per_atom_of_its_element": {"Sr 4d": 0.43, "Pd 4d": 0.36, "Ag 4d": 0.1, "Ge 4s": 0.049, "Ge 4p": 0.5}}, "ground_state": {"method": "r²SCAN", "program": "our DFT code", "energy_above_hull_meV_per_atom": 31, "magnetic_order": "none"}, "notes_on_the_results": {"notes": ["Within 1.5 eV of the Fermi level the density of states, per eV and atom and averaged over about 0.1 eV, is highest (0.67) at −1.35 eV. It stays above half of that from −1.78 to +0.28 eV, which reaches beyond those 1.5 eV. Within 1.5 eV of the Fermi level it is lowest (0.21) at the upper end of that range."]}, "run_times": {"this_property": ["Our DFT code, r²SCAN single point with density of states, 2 runs (5 atoms, 9×9×9 k-mesh, 16×16×16 k-mesh for the density of states): 65 to 67 s each on 4 vCPUs (AMD EPYC).", "Of these, the runs added for the analysis of the shells (methods run: r²SCAN) used 4.5 vCPU-minutes.", "Of these, the runs added for the analysis of the Fermi level (methods run: r²SCAN) used 4.3 vCPU-minutes.", "A calculation may also rest on runs that weren't added for it."]}}